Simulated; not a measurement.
{"step": "CH2CHCH* → CHCHCH* + H*", "face": "CoSi₂(110)", "about": "Part of a network of reactions for the thermal atomic layer deposition of CoSi2 on itself. The slab was cut from the crystal at rev-vdW-DF2's lattice (a = 5.349 Å), and is 7.6 Å thick, with its lowest 60% of atoms held and Co and Si outermost. In rev-vdW-DF2 its surface energy is 16% above that of the lowest face that was tried, (111), at chemical potentials midway between those of the film's equilibria with its two neighbouring solids. In rev-vdW-DF2's tests of this slab with Cl, CO and an adatom, a finer k-mesh than the energies' moved an energy of adsorption by up to 0.03 eV (1.8%), a wider cell (where the site was the same) by 0.02 eV (1.3%), and more held layers by 0.03 eV (1.8%), where the percentages are of those energies' mean size.", "method": "Plane-wave PAW DFT in our DFT code. rev-vdW-DF2 made the structures and vibrations, from starts that learned potentials proposed, and r²SCAN+rVV10, optB88-vdW and RPBE are single points on those structures. optB88-vdW is close kin to rev-vdW-DF2, so their agreement shows little, and RPBE has no dispersion, so it binds large fragments too weakly. A star marks what is adsorbed. Each fragment is alone in its cell on a clean face, where a film that grows is crowded and rough. Energies are electronic, with no zero-point energy unless they say so. The slab is Co30Si60, with its lowest 54 atoms held, in a cell of 1.21 nm² by 25 Å, with a dipole correction. Its k-mesh is 2×2 shifted for structures and 3×3 shifted for energies, which are extrapolated from a Gaussian smearing of 0.2 eV. Each energy had a search for lower electronic states. rev-vdW-DF2's also tested for a magnet, and the other methods have spin only where it found one. Wavenumbers are with the slab held still, so by the reduced mass the stretch of a bond to one of its atoms is too low, by up to about half where that atom is much the lighter. Reactants and products are each at their lowest found, and apart, from runs that aren't among those timed here. Atoms count as bonded within 1.22 times the sum of their covalent radii plus 0.1 Å, and hollows of different stacking aren't told apart.", "search": "The learned potential PET-MAD began 18 scans and 40 guesses with the bonds half made, and refined the lowest, which it also tried at 24 other places. Another learned potential climbed from 32 copies of the lowest tops. DFT tried 3 of the lowest paths, and a lower one may exist. Moves between sites and conformers are taken to be faster than the step. One calculator jumped between all these structures, which is the likely cause of any warning on its trajectory's energy.", "known_errors": ["Against 15 barriers of small molecules on Ru, Rh, Ir and NiAl, derived from measurements (three are those of functionals that match molecular beams, one of them RPBE), the mean absolute error was 0.41 eV (46% of the mean size) in rev-vdW-DF2, 0.50 (55%) in r²SCAN+rVV10, 0.35 (39%) in optB88-vdW and 0.16 (18%) in RPBE. On average rev-vdW-DF2 put the 7 from the gas 0.56 eV (77%) too low, the 5 splittings on the surface 0.29 eV (31%) too low and the 3 recombinations 0.28 eV (22%) too high. In rev-vdW-DF2, 29 differences between them of over 0.2 eV (0.87 on average) were 58% off, and 86% had the right sign. So rev-vdW-DF2 missed our pass mark (0.2 eV and 25%, with differences under 50% off and 85% right in sign). RPBE met it. Trends between faces are barely tested. No measured case had a halogen, a precursor or a large ligand, or was on Mo or a silicide.", "A random 162 steps were searched again on PET-MAD alone, about three times as hard and from another seed. In rev-vdW-DF2 its top was over 0.1 eV lower (about 14% of a typical barrier) in 24, and that much higher in 11. Only 10 of the lower ones were converged saddles that lead to the products, and those were at most 0.5 eV lower.", "As a test of the program alone, VASP made r²SCAN+rVV10 single points on the same structures for 1099 steps of smaller fragments without spin. Its barriers differed from our DFT code's by a mean 0.004 eV (0.6% of their mean size), and by at most 0.03."], "outcome": "The top is a saddle that was converged on DFT's forces, with a negative curvature along its mode. DFT relaxations from its two sides gave the structures before and after it. Those could stop at 0.05 eV/Å, so either may be a shelf and no true minimum.", "top_above_the_reactants_eV": {"r²SCAN+rVV10": 0.87, "optB88-vdW": 0.97, "RPBE": 0.92}, "reaction_energy_eV": {"rev-vdW-DF2": -0.37, "r²SCAN+rVV10": -0.55, "optB88-vdW": -0.32, "RPBE": -0.28, "range": "0.27 eV, 71% of their mean size (0.23 eV without RPBE)", "signs": "agree"}, "rates": {"about": "By transition-state theory, at kT/h over the highest in free energy of the top and the two sides, with no tunnelling, diffusion or count of equivalent paths. Where two fragments meet, a constant is per site, and is to be multiplied by both coverages. The adsorbate's atoms vibrate harmonically on a rigid slab, with imaginary modes and those under 50 cm⁻¹ raised to that, which understates the entropy of what is loosely bound.", "°C": [200, 300, 400], "forward": {"rev-vdW-DF2_zero_point_change_to_the_top_eV": -0.16, "rev-vdW-DF2_prefactor_over_the_top_at_300_°C_per_s": "1.3e+13", "log10_rate_constant_per_s": {"rev-vdW-DF2": [5.2, 6.7, 7.7], "r²SCAN+rVV10": [5.4, 6.8, 7.8], "optB88-vdW": [4.4, 6.0, 7.1], "RPBE": [4.9, 6.4, 7.5], "range": [1.0, 0.8, 0.7], "range_without_RPBE": [1.0, 0.8, 0.7]}}, "backward": {"rev-vdW-DF2_zero_point_change_to_the_top_eV": -0.07, "rev-vdW-DF2_prefactor_over_the_top_at_300_°C_per_s": "2.3e+13", "log10_rate_constant_per_s": {"rev-vdW-DF2": [0.6, 2.9, 4.6], "r²SCAN+rVV10": [-1.2, 1.5, 3.3], "optB88-vdW": [0.2, 2.6, 4.3], "RPBE": [1.2, 3.4, 5.0], "range": [2.4, 1.9, 1.7], "range_without_RPBE": [1.8, 1.4, 1.3]}}}, "in_rev-vdW-DF2": {"apart": {"CH2CHCH*": "C to 1 Co and 1 Si; C to 1 Co; C to 1 Si", "CHCHCH*": "C to 1 Co and 1 Si (×2); C to 1 Co", "H*": "H to 1 Co and 1 Si"}, "along_the_path": {"before": {"eV_against_the_top_on_the_structures_mesh": -0.57, "parting_C5–H7_Å": 1.13, "bonded": "C to 1 Co and 1 Si (×2); C to 1 Co"}, "top": {"eV_against_the_top_on_the_structures_mesh": 0.0, "parting_C5–H7_Å": 1.77, "bonded": "C to 1 Co and 1 Si (×2); H to 1 Co"}, "after": {"eV_against_the_top_on_the_structures_mesh": -0.33, "parting_C5–H7_Å": 2.82, "bonded": "C to 1 Co and 1 Si (×2); H to 1 Co and 1 Si"}}, "at_the_top": {"bonds_to_the_slab_Å": {"C1–Si(s)": [1.86], "C1–Co(s)": [2.13], "C5–Si(s)": [1.91], "C5–Co(s)": [2.08], "H7–Co(s)": [1.51]}, "own_bonds_Å": {"C1–H2": 1.09, "C1–C3": 1.4, "C3–H4": 1.1, "C3–C5": 1.46, "C5–H6": 1.09}, "bader_charge_e": -1.48, "bader_charges_e": {"C1": -0.82, "H2": 0.06, "C3": -0.04, "H4": 0.06, "C5": -0.73, "H6": 0.06, "H7": -0.07}, "work_function_eV": {"clean": 5.09, "with_it": 4.6}, "d_band_centre_of_the_bonded_atoms_when_clean_eV": -1.17, "largest_move_of_a_slab_atom_Å": 0.14, "wavenumbers_cm-1": "675i 160 196 304 347 428 515 568 713 749 838 909 963 1064 1163 1252 1366 1883 3025 3062 3081", "structure_Å": "C1 0.00 0.00 1.54; H2 -0.85 0.42 2.09; C3 1.26 -0.08 2.15; H4 1.44 0.41 3.11; C5 2.36 -0.84 1.57; H6 3.24 -1.00 2.20; H7 1.76 -2.51 1.54; Co(s) 0.61 1.39 0.04; Si(s) -0.02 -0.98 -0.05; Co(s) 1.92 -2.22 0.07; Si(s) 2.50 0.02 -0.13"}}, "run_times": ["a search for a fragment's poses with the learned potential PET-MAD (97 atoms): 794 s on 16 vCPUs (Intel Xeon).", "a search for a step's saddles with the learned potential PET-MAD (97 atoms): 1,505 s on 16 vCPUs (AMD EPYC).", "rev-vdW-DF2 search for a saddle and its ends in our DFT code, with the learned potential PET-MAD choosing the steps (97 atoms): 1,225 s on 16 vCPUs (AMD EPYC).", "rev-vdW-DF2 relaxation of a slab in our DFT code (90 atoms): 25 s on 16 vCPUs (AMD EPYC).", "rev-vdW-DF2 single point on a slab in our DFT code, with a search for lower electronic states, 3 runs (90 to 97 atoms): 59 to 470 s each on 16 vCPUs (AMD EPYC, Intel Xeon).", "r²SCAN+rVV10 single point on a slab in our DFT code, with a search for lower electronic states, 2 runs (90 to 97 atoms): 132 to 234 s each on 16 vCPUs (AMD EPYC, Intel Xeon).", "optB88-vdW single point on a slab in our DFT code, with a search for lower electronic states, 2 runs (90 to 97 atoms): 117 to 154 s each on 16 vCPUs (Intel Xeon).", "RPBE single point on a slab in our DFT code, with a search for lower electronic states, 2 runs (90 to 97 atoms): 38 to 86 s each on 16 vCPUs (AMD EPYC, Intel Xeon).", "searches for saddles and their ends with a learned potential, and not DFT (97 atoms): 19 s on one shared H100.", "rev-vdW-DF2 force constants of an adsorbate by finite differences in our DFT code, 2 runs (97 atoms): 252 to 332 s each on 16 vCPUs (AMD EPYC)."]}